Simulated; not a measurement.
{"material": "amorphous SiO₂/largely crystalline HfO₂ with an oxide layer of Y, at 10.9×10¹⁴ cations/cm²", "family": "thinner and thicker dipole layers between amorphous silica and largely crystalline hafnia", "design": {"dopant": "Y", "codopant": null, "share": 50, "cations": 12}, "added_cations_1e14_per_cm2": {"Y": 10.88}, "method": "Learned potentials made this structure. NEP89 quenched the two films, and PET-MAD relaxed them, and then, with every mass set to 25 u, melted the middle of the stack at 5000 K, held it at 3200 K for 4.5 ps, cooled it to 1400 K in 9 ps and then to 100 K, and relaxed it. r²SCAN at 500 eV (PAW, Γ point, dipole correction) then relaxed it for up to 12 steps, towards 0.12 eV/Å. Atoms tagged 0 stayed where the potentials put them, and those tagged 2 moved as one body. The undoped stacks' and crystalline oxides' values were calculated beforehand in the DFT code, with the same PAW files. A threshold shift is the vacuum step of a blank, which is the same stack with a layer of HfO₂, less this stack's. The blank's layer has as many cations as this one. What HSE06 adds to the blank is taken from a blank with eight. No cell was tested for whether bonds still join the silica to the hafnia.", "check_against_measurements": "At this dose the method failed its check. With La, Al and Y, mean shifts from the blank were 0.37 V off, where predicting no shift gives 0.29, though the three came out in the measured order. From the stack with no layer, which wasn't the check's zero, they were 0.20 V off. The measured values were interpolated or scaled from other doses, and the other elements and quantities are unchecked at this one. Measured with Y alone, in other stacks: −0.14 V for 0.1 nm of its oxide, and −0.22 V for 0.7 nm (Zheng et al., IEEE Transactions on Electron Devices, 2022).", "limits": "There is no silicon channel, gate metal or fixed charge, and the layer was put at the interface by hand. The potentials have no explicit long-range electrostatics. PET-MAD's energies favour large dipoles more than r²SCAN's do, so it probably exaggerates differences between layers. The slab's free faces can set its gap. The melt's height is fixed by an assumed volume for each oxide, which the added thickness mostly repeats.", "note": "This is one small glass. Its step scatters from glass to glass by 0.6 to 1.2 V, depending on the layer, so only the mean of many is a prediction. A state's shares are as the DFT code divides it among the atoms, and another division would give other shares.", "zero_of_the_shifts": "The blank only adds HfO₂ to HfO₂, which should shift nothing, yet its vacuum step lies 0.41 ± 0.05 V from that of the stack with no layer, for an unknown cause. So the zero of these shifts is unsure by about that much, and those from the blank were mostly more negative than the measured ones.", "threshold_shift_of_all_cells_V": {"mean": -0.667, "standard_error": 0.079, "cells": 128, "mean_from_the_stack_with_no_layer": -0.257}, "r2SCAN": {"vacuum_step_hafnia_less_silica_eV": 0.334, "slab_gap_eV": 3.503, "highest_filled_state_shares": {"O": 0.94, "Si": 0.0, "Hf": 0.02, "Y": 0.04}, "lowest_empty_state_shares": {"O": 0.69, "Si": 0.17, "Hf": 0.01, "Y": 0.13}, "threshold_shift_V": -2.208, "largest_force_left_eV_per_angstrom": 0.04, "dopants": {"Y": {"effective_coordination_number": 5.01, "oxygen_bond_angstrom": 2.249, "share_of_its_oxygens_on_Si": 0.16, "share_of_its_oxygens_on_Hf": 0.68}}, "Si_O_Si_bridges": 46, "oxygens_on_one_Si": 4, "O_O_bonds": 0}, "structure_from_the_learned_potentials": {"cell_angstrom": [10.5, 10.5, 30.0], "elements": "O O O O Si O O Si O Si O Si O O O O O Si Si O O Si Si Si O Si O O O Si O O O Si Si O O O Si O Si O O Si O Si O O Si O O O O O Si O O O O O O Si O Si Si O O O Si O O Si O O Hf O O O O O Hf O Hf Hf O O O Hf Hf O Hf Hf O O Hf Hf O O O O O O O O O Hf O O Hf Hf O O O O O O O Hf O O O Hf Hf Hf O Hf Hf O O O Hf O O O Hf O O O Hf O Hf O Hf O O O O O O Y O O Y O O O Y O O Y Y O Y O Y Y O Y O Y O Y O Y", "tags": "111010101100111010101010011111110101000001110000000000011001110011110001112212122212112122222111111122121221212212112121112111222212211221112122111111111111111111111111111111", "positions_angstrom": [[2.525, 5.992, 11.399], [7.646, 8.232, 9.534], [9.79, 2.462, 11.938], [5.884, 2.443, 5.396], [0.58, 1.676, 11.367], [0.564, 1.267, 5.311], [7.222, 2.116, 11.953], [8.22, 1.629, 8.196], [8.887, 6.032, 9.221], [3.854, 5.478, 10.497], [4.979, 0.571, 7.161], [3.121, 4.092, 7.579], [8.807, 9.307, 11.493], [0.314, 9.362, 9.559], [8.266, 6.793, 11.698], [8.508, 2.124, 5.156], [0.651, 7.991, 11.799], [9.2, 8.319, 5.773], [1.42, 8.376, 8.86], [8.0, 7.351, 5.167], [5.846, 0.683, 9.996], [5.835, 0.018, 8.414], [7.622, 8.195, 11.156], [1.862, 1.843, 8.673], [3.276, 1.653, 5.527], [4.27, 7.937, 8.895], [8.474, 2.002, 9.713], [3.317, 4.789, 9.076], [10.462, 5.461, 11.331], [1.098, 6.574, 11.012], [8.124, 4.302, 11.016], [1.052, 6.906, 9.44], [7.012, 6.582, 7.444], [8.935, 5.655, 10.788], [3.934, 6.487, 6.066], [2.92, 8.743, 9.331], [9.583, 1.3, 7.393], [5.411, 6.386, 5.371], [4.66, 1.943, 6.346], [0.157, 7.94, 5.124], [6.974, 6.236, 5.843], [0.439, 0.112, 11.881], [3.115, 1.588, 9.701], [8.426, 2.755, 11.107], [1.915, 0.639, 7.582], [9.534, 1.0, 5.789], [1.792, 3.168, 7.711], [2.84, 7.321, 5.206], [8.152, 7.243, 8.404], [7.395, 0.229, 8.008], [2.162, 9.77, 5.321], [4.149, 7.168, 7.507], [7.429, 4.682, 5.525], [3.195, 5.057, 6.291], [1.643, 8.293, 5.704], [6.093, 0.198, 12.862], [4.601, 6.858, 10.029], [9.048, 9.944, 5.522], [7.467, 2.858, 7.438], [6.192, 8.345, 11.731], [3.353, 10.345, 11.88], [5.934, 1.143, 11.571], [4.41, 3.12, 7.435], [1.981, 0.748, 5.936], [3.267, 1.338, 11.327], [0.621, 1.821, 9.75], [5.41, 9.019, 8.649], [1.986, 2.155, 11.998], [7.337, 3.072, 5.83], [9.196, 7.953, 7.376], [1.437, 8.235, 7.3], [10.378, 9.289, 11.116], [5.79, 8.376, 14.947], [0.37, 8.518, 21.17], [2.139, 0.641, 24.448], [0.387, 7.04, 24.872], [3.05, 7.763, 14.071], [2.143, 9.888, 22.864], [9.457, 0.062, 14.762], [5.64, 9.895, 22.86], [9.138, 0.642, 24.446], [5.64, 7.368, 23.061], [1.023, 2.225, 19.573], [5.639, 0.645, 24.445], [7.988, 5.971, 20.042], [2.34, 6.655, 16.763], [5.639, 2.118, 23.055], [9.18, 4.426, 20.671], [7.39, 8.482, 23.344], [7.39, 4.6, 24.817], [5.639, 5.894, 24.449], [0.391, 3.228, 23.346], [3.891, 4.599, 24.821], [0.264, 0.692, 20.658], [6.035, 9.159, 16.812], [9.59, 4.106, 16.918], [2.662, 0.974, 19.743], [3.777, 8.917, 21.166], [5.804, 5.83, 14.596], [5.053, 9.698, 18.619], [0.389, 4.598, 24.817], [9.14, 7.363, 23.051], [7.526, 3.252, 21.233], [7.392, 7.042, 24.871], [7.575, 8.799, 20.959], [7.39, 3.232, 23.343], [2.139, 7.36, 23.058], [5.92, 3.871, 18.994], [3.888, 8.48, 23.348], [9.457, 7.516, 19.945], [7.39, 9.85, 24.819], [0.388, 9.847, 24.815], [7.579, 4.873, 17.087], [2.14, 2.111, 23.056], [0.892, 1.557, 17.747], [2.166, 3.87, 19.192], [3.887, 7.04, 24.876], [3.79, 7.608, 18.626], [9.141, 2.114, 23.057], [0.458, 3.411, 21.256], [3.87, 3.424, 21.262], [5.643, 2.793, 20.646], [3.889, 3.231, 23.346], [4.164, 6.876, 15.465], [7.125, 7.543, 17.27], [1.876, 9.825, 20.711], [2.139, 5.891, 24.45], [5.639, 4.646, 22.862], [3.889, 1.791, 24.872], [3.891, 9.849, 24.821], [6.52, 5.865, 18.556], [7.388, 1.792, 24.87], [9.137, 9.891, 22.861], [9.949, 6.598, 18.263], [5.636, 9.385, 20.553], [9.14, 4.64, 22.86], [0.389, 1.789, 24.875], [2.197, 8.959, 18.849], [1.995, 5.008, 20.81], [9.728, 3.54, 18.959], [9.139, 5.894, 24.444], [0.125, 5.902, 20.763], [0.39, 8.477, 23.343], [2.142, 4.64, 22.865], [6.098, 0.861, 20.51], [4.734, 4.714, 11.551], [5.548, 7.379, 19.605], [4.054, 8.6, 16.724], [9.474, 5.207, 15.182], [1.138, 5.782, 14.975], [2.884, 6.431, 19.904], [1.332, 9.959, 16.254], [3.111, 4.187, 17.223], [9.596, 9.235, 18.77], [0.038, 7.694, 15.201], [4.698, 5.982, 17.492], [4.959, 4.085, 13.661], [4.176, 2.225, 17.15], [6.27, 2.815, 14.855], [0.716, 8.057, 17.336], [7.708, 6.426, 15.409], [3.33, 4.926, 14.946], [7.64, 1.216, 14.302], [8.789, 2.46, 16.179], [2.934, 0.385, 17.606], [6.534, 2.452, 17.122], [4.625, 2.1, 11.834], [8.632, 0.256, 20.385], [8.074, 1.159, 18.532], [9.576, 0.545, 17.027], [1.037, 4.193, 16.465], [4.679, 8.953, 13.016], [6.855, 0.343, 16.177], [0.74, 9.461, 14.307]]}, "structure_after_r2SCAN": {"cell_angstrom": [10.5, 10.5, 30.0], "elements": "O O O O Si O O Si O Si O Si O O O O O Si Si O O Si Si Si O Si O O O Si O O O Si Si O O O Si O Si O O Si O Si O O Si O O O O O Si O O O O O O Si O Si Si O O O Si O O Si O O Hf O O O O O Hf O Hf Hf O O O Hf Hf O Hf Hf O O Hf Hf O O O O O O O O O Hf O O Hf Hf O O O O O O O Hf O O O Hf Hf Hf O Hf Hf O O O Hf O O O Hf O O O Hf O Hf O Hf O O O O O O Y O O Y O O O Y O O Y Y O Y O Y Y O Y O Y O Y O Y", "tags": "111010101100111010101010011111110101000001110000000000011001110011110001112212122212112122222111111122121221212212112121112111222212211221112122111111111111111111111111111111", "positions_angstrom": [[2.502, 5.967, 11.36], [7.645, 8.249, 9.506], [9.759, 2.488, 11.915], [5.884, 2.443, 5.396], [0.543, 1.7, 11.342], [0.564, 1.267, 5.311], [7.167, 2.109, 11.898], [8.22, 1.629, 8.196], [8.886, 6.038, 9.224], [3.832, 5.479, 10.457], [4.979, 0.571, 7.161], [3.121, 4.092, 7.579], [8.78, 9.332, 11.442], [0.286, 9.377, 9.494], [8.256, 6.822, 11.687], [8.508, 2.124, 5.156], [0.614, 8.015, 11.722], [9.2, 8.319, 5.773], [1.414, 8.383, 8.855], [8.0, 7.351, 5.167], [5.802, 0.719, 9.941], [5.835, 0.018, 8.414], [7.599, 8.212, 11.129], [1.862, 1.843, 8.673], [3.276, 1.653, 5.527], [4.258, 7.952, 8.889], [8.472, 2.022, 9.702], [3.29, 4.825, 9.034], [10.449, 5.478, 11.332], [1.088, 6.582, 10.988], [8.1, 4.319, 11.015], [1.052, 6.908, 9.415], [7.012, 6.582, 7.444], [8.919, 5.667, 10.797], [3.934, 6.487, 6.066], [2.911, 8.769, 9.314], [9.583, 1.3, 7.393], [5.411, 6.386, 5.371], [4.66, 1.943, 6.346], [0.157, 7.94, 5.124], [6.974, 6.236, 5.843], [0.394, 0.134, 11.816], [3.118, 1.645, 9.676], [8.386, 2.768, 11.101], [1.915, 0.639, 7.582], [9.534, 1.0, 5.789], [1.792, 3.168, 7.711], [2.84, 7.321, 5.206], [8.152, 7.243, 8.404], [7.395, 0.229, 8.008], [2.162, 9.77, 5.321], [4.149, 7.168, 7.507], [7.429, 4.682, 5.525], [3.195, 5.057, 6.291], [1.643, 8.293, 5.704], [5.995, 0.152, 12.75], [4.56, 6.881, 10.03], [9.048, 9.944, 5.522], [7.467, 2.858, 7.438], [6.154, 8.332, 11.648], [3.25, 10.369, 11.789], [5.874, 1.148, 11.519], [4.41, 3.12, 7.435], [1.981, 0.748, 5.936], [3.215, 1.373, 11.3], [0.607, 1.826, 9.722], [5.408, 9.018, 8.631], [1.942, 2.203, 11.962], [7.337, 3.072, 5.83], [9.196, 7.953, 7.376], [1.437, 8.235, 7.3], [10.342, 9.317, 11.045], [5.579, 8.324, 14.74], [0.08, 8.494, 20.854], [1.854, 0.62, 24.133], [0.102, 7.019, 24.557], [2.881, 7.741, 13.822], [1.858, 9.867, 22.548], [9.257, -0.079, 14.586], [5.355, 9.874, 22.545], [8.853, 0.621, 24.131], [5.355, 7.347, 22.746], [0.76, 2.167, 19.263], [5.354, 0.624, 24.129], [7.732, 5.923, 19.753], [2.103, 6.556, 16.463], [5.354, 2.097, 22.739], [8.916, 4.373, 20.373], [7.106, 8.461, 23.029], [7.105, 4.579, 24.502], [5.354, 5.874, 24.134], [0.106, 3.206, 23.031], [3.606, 4.578, 24.505], [0.009, 0.648, 20.361], [5.817, 9.085, 16.601], [9.36, 3.998, 16.642], [2.406, 0.929, 19.464], [3.505, 8.854, 20.844], [5.628, 5.789, 14.417], [4.817, 9.667, 18.351], [0.105, 4.576, 24.502], [8.855, 7.342, 22.736], [7.248, 3.225, 20.921], [7.108, 7.021, 24.556], [7.295, 8.77, 20.678], [7.105, 3.211, 23.028], [1.855, 7.34, 22.742], [5.633, 3.824, 18.703], [3.603, 8.459, 23.032], [9.198, 7.447, 19.643], [7.105, 9.829, 24.504], [0.103, 9.826, 24.499], [7.389, 4.813, 16.853], [1.855, 2.09, 22.741], [0.654, 1.476, 17.446], [1.894, 3.804, 18.886], [3.602, 7.019, 24.561], [3.558, 7.566, 18.398], [8.856, 2.093, 22.741], [0.187, 3.364, 20.944], [3.568, 3.417, 20.948], [5.355, 2.766, 20.376], [3.604, 3.21, 23.03], [3.941, 6.811, 15.238], [6.907, 7.472, 17.039], [1.608, 9.784, 20.414], [1.854, 5.87, 24.134], [5.354, 4.625, 22.547], [3.604, 1.77, 24.557], [3.606, 9.828, 24.506], [6.274, 5.8, 18.289], [7.104, 1.771, 24.554], [8.852, 9.87, 22.546], [9.691, 6.521, 17.96], [5.373, 9.364, 20.29], [8.856, 4.619, 22.544], [0.104, 1.768, 24.56], [1.956, 8.906, 18.571], [1.732, 4.934, 20.506], [9.476, 3.482, 18.664], [8.854, 5.872, 24.128], [-0.139, 5.853, 20.449], [0.106, 8.456, 23.028], [1.857, 4.618, 22.549], [5.79, 0.847, 20.205], [4.738, 4.661, 11.426], [5.32, 7.335, 19.332], [3.824, 8.527, 16.487], [9.245, 5.073, 14.881], [0.911, 5.648, 14.715], [2.614, 6.353, 19.586], [1.147, 9.845, 16.017], [2.894, 4.127, 16.979], [9.348, 9.166, 18.466], [-0.201, 7.564, 14.964], [4.455, 5.932, 17.237], [4.814, 4.019, 13.557], [3.939, 2.148, 16.884], [6.071, 2.734, 14.718], [0.504, 7.946, 17.076], [7.562, 6.377, 15.19], [3.132, 4.862, 14.703], [7.514, 1.168, 14.196], [8.568, 2.344, 15.93], [2.712, 0.315, 17.344], [6.302, 2.353, 16.94], [4.576, 2.106, 11.802], [8.397, 0.2, 20.16], [7.863, 1.126, 18.318], [9.348, 0.41, 16.835], [0.815, 4.094, 16.189], [4.546, 8.908, 12.866], [6.661, 0.25, 15.996], [0.539, 9.338, 14.118]]}, "run_times": ["melt and quench of 2 cells with the learned potential PET-MAD, 64 runs (174 atoms): 2,222 to 5,512 s each on 4 vCPUs (AMD EPYC, Intel Xeon).", "r²SCAN relaxation, 128 runs (174 atoms): 111 to 937 s each on 16 vCPUs (AMD EPYC, Intel Xeon).", "HSE06 single point, 4 runs (174 atoms): 446 to 554 s each on 16 vCPUs (AMD EPYC)."]}